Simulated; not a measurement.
{"guest": "Mo", "face": "hexagonal MoSi₂(10-11)", "about": "Mo in place of Si, from the face inwards. That bears on whether it gathers at the face of a growing film of MoSi2, or is buried in it. The face was cut from the crystal with a = 4.61, c = 6.60 Å, with Si outermost.", "method": "Plane-wave PAW DFT in VASP 6.6.1, with its usual datasets at 450 eV. rev-vdW-DF2 made the structures, from the proposals of the learned potential PET-MAD. RPBE, BEEF-vdW and r²SCAN+rVV10 are single points on those, with all lengths scaled to each one's own lattice. The face is an ideal one, in a small cell with no other defect, and energies are electronic unless they say otherwise. The slab is Mo18Si40, 10.2 Å thick with its lowest 18 atoms held, in a cell of 0.71 nm² by 23.8 Å. Its k-mesh is 3×3 for structures and 4×4 shifted for energies, which are extrapolated from a Gaussian smearing of 0.2 eV, and have a dipole correction. The slab's runs have no spin, and each state was tested for a magnet from one start in rev-vdW-DF2. Against rev-vdW-DF2's, lengths are +0.5% in RPBE, +0.0% in BEEF-vdW, -0.5% in r²SCAN+rVV10. The guest is counted from solid Mo, and the atom that it replaces from solid Si, which needn't be in equilibrium with this compound.", "search": "One Si atom was replaced in each of 4 of its planes. At each site, PET-MAD relaxed 32 starts up to 1.5 Å off the site, and DFT the lowest one or two that stayed within 2.4 Å of it and left the other atoms on theirs. Any structure in which whole planes of the film had slid was set aside, even if lower, since these values are for the unfaulted film. The guest may be lower between the atoms, on top of the face, or where a neighbour has filled the site, none of which is sought here, and nor is any barrier.", "known_errors": ["Our check against measurements, mostly quoted ones, had only lone atoms in pure metals, with no halogen and only two on a lattice site. It added the interstitials' zero-point energies. For the deepest H's energy against the enthalpy of solution in the bulk, in 14 cases (H), rev-vdW-DF2 was off by a mean 0.11 eV (24% of their mean size), and by 21% in the changes between them, which met our mark. The first figure is 42% in RPBE, 52% in BEEF-vdW and 23% in r²SCAN+rVV10. For the face's state against the deepest, beside the enthalpy of segregation, in 15 cases (C, S, Si and H), rev-vdW-DF2 was off by a mean 0.29 eV (23% of their mean size), and by 56% in the changes between them, which missed our mark. The first figure is 25% in RPBE, 25% in BEEF-vdW and 30% in r²SCAN+rVV10. Those on a lattice site were off by 0.70 eV (50%) and 0.75 eV (79%), against measurements that we had marked beforehand as weak.", "In random samples, the differences between a case's states and tops moved by a mean 0.01 eV (1% of their mean size) and at most 0.10 eV, in 174 cases, with two more k-points each way in rev-vdW-DF2. Lone atoms' formation energies then moved by a mean 0.01 eV (1% of their mean size) and at most 0.14 eV, in 171 cases. The Bader charges' grid wasn't tested.", "Our DFT code, a second code with its own datasets, differed on the energies between states and tops by a mean 0.02 eV (1% of their mean size) and at most 0.14 eV, in 122 cases, and in r²SCAN+rVV10 by a mean 0.02 eV (1% of their mean size) and at most 0.15 eV, in 122 cases. It didn't repeat the formation energies.", "On lattice sites, a larger slab moved those differences in rev-vdW-DF2 by a mean 0.11 eV (13% of their mean size) and at most 0.53 eV, in 18 cases, and the formation energies by a mean 0.09 eV (5% of their mean size) and at most 0.59 eV, in 20 cases.", "Between the atoms, a larger slab moved those differences in rev-vdW-DF2 by a mean 0.08 eV (4% of their mean size) and at most 0.37 eV, in 9 cases, and the formation energies by a mean 0.05 eV (4% of their mean size) and at most 0.20 eV, in 9 cases.", "With three times the starts, on the same potential, 1 of 119 states and 1 of 15 tops were new or over 0.05 eV lower."], "sites": [{"site_under_the_outermost_atoms_Å": 0.0, "the_guest_lies": "in the site", "formation_energy_eV": {"rev-vdW-DF2": 1.81, "RPBE": 1.65, "BEEF-vdW": 1.69, "r²SCAN+rVV10": 1.78, "range": "0.16 eV, 9% of their mean size", "signs": "agree"}, "energy_over_that_at_4.5_Å_eV": {"rev-vdW-DF2": -0.45, "RPBE": -0.58, "BEEF-vdW": -0.61, "r²SCAN+rVV10": -0.66, "range": "0.21 eV, 37% of their mean size", "signs": "agree"}, "in_rev-vdW-DF2": {"move_off_the_site_Å": 0.21, "height_over_the_clean_face's_outermost_atoms_Å": -0.06, "nearest_neighbours_Å": {"Si": [2.46, 2.72, 2.83, 2.92], "Mo": [2.48, 2.65, 2.76]}, "bader_charge_e": 0.23, "largest_move_of_a_film_atom_Å": 0.3, "it_and_its_neighbours_Å": "Mo 0.00 0.00 -0.06; Si -2.35 -0.73 0.09; Mo -0.94 -0.26 -2.34; Mo 1.47 -1.88 -1.21; Si 1.60 0.53 -2.19; Mo 0.20 2.49 -1.23; Si -0.94 -2.58 -0.74; Si -2.16 1.77 -0.93"}}, {"site_under_the_outermost_atoms_Å": 0.6, "the_guest_lies": "in the site", "formation_energy_eV": {"rev-vdW-DF2": 1.68, "RPBE": 1.54, "BEEF-vdW": 1.54, "r²SCAN+rVV10": 1.69, "range": "0.15 eV, 9% of their mean size", "signs": "agree"}, "energy_over_that_at_4.5_Å_eV": {"rev-vdW-DF2": -0.57, "RPBE": -0.7, "BEEF-vdW": -0.75, "r²SCAN+rVV10": -0.75, "range": "0.18 eV, 26% of their mean size", "signs": "agree"}, "in_rev-vdW-DF2": {"move_off_the_site_Å": 0.26, "height_over_the_clean_face's_outermost_atoms_Å": -0.32, "nearest_neighbours_Å": {"Si": [2.59, 2.64, 2.72, 3.11, 3.15], "Mo": [2.63, 2.74, 2.79]}, "bader_charge_e": 0.28, "largest_move_of_a_film_atom_Å": 0.1, "it_and_its_neighbours_Å": "Mo 0.00 0.00 -0.32; Si 2.53 -0.40 0.06; Mo -1.79 -1.71 -1.19; Si -1.76 0.66 -2.17; Si 1.30 0.40 -2.67; Mo 1.30 -1.99 -1.67; Mo 0.03 2.41 -1.73; Si -3.08 0.24 0.03; Si 2.45 1.89 -0.92"}}, {"site_under_the_outermost_atoms_Å": 2.7, "the_guest_lies": "in the site", "formation_energy_eV": {"rev-vdW-DF2": 1.73, "RPBE": 1.71, "BEEF-vdW": 1.75, "r²SCAN+rVV10": 1.86, "range": "0.15 eV, 9% of their mean size", "signs": "agree"}, "energy_over_that_at_4.5_Å_eV": {"rev-vdW-DF2": -0.53, "RPBE": -0.53, "BEEF-vdW": -0.54, "r²SCAN+rVV10": -0.57, "range": "0.04 eV, 7% of their mean size", "signs": "agree"}, "in_rev-vdW-DF2": {"move_off_the_site_Å": 0.13, "height_over_the_clean_face's_outermost_atoms_Å": -2.64, "nearest_neighbours_Å": {"Mo": [2.56, 2.6, 2.67, 2.77, 2.79], "Si": [2.67, 2.68, 2.69, 2.69, 2.76, 2.89]}, "bader_charge_e": 0.27, "largest_move_of_a_film_atom_Å": 0.2, "it_and_its_neighbours_Å": "Mo 0.00 0.00 -2.64; Mo 2.48 -0.53 -2.33; Mo -1.36 1.97 -1.62; Si -1.87 -1.76 -3.36; Mo -0.08 -2.50 -1.70; Si 1.16 1.58 -0.82; Si -1.49 -0.51 -0.46; Si -0.05 2.32 -4.01; Si 1.25 -2.06 -3.98; Mo -1.87 0.60 -4.60; Mo 1.28 0.33 -5.10; Si 1.05 -0.76 -0.07"}}, {"site_under_the_outermost_atoms_Å": 4.5, "the_guest_lies": "in the site", "formation_energy_eV": {"rev-vdW-DF2": 2.26, "RPBE": 2.24, "BEEF-vdW": 2.3, "r²SCAN+rVV10": 2.44, "range": "0.20 eV, 9% of their mean size", "signs": "agree"}, "in_rev-vdW-DF2": {"move_off_the_site_Å": 0.07, "height_over_the_clean_face's_outermost_atoms_Å": -4.53, "nearest_neighbours_Å": {"Mo": [2.61, 2.63, 2.63, 2.66, 2.67], "Si": [2.63, 2.64, 2.68, 2.7, 2.71, 3.14, 3.18]}, "bader_charge_e": 0.29, "largest_move_of_a_film_atom_Å": 0.1, "it_and_its_neighbours_Å": "Mo 0.00 0.00 -4.53; Mo 2.50 0.74 -4.52; Si -1.18 -1.59 -6.26; Mo -1.40 -0.44 -2.36; Mo -0.02 2.38 -5.66; Si 1.09 0.30 -2.14; Mo -2.54 0.46 -5.18; Mo 1.32 -2.04 -5.66; Si -1.38 1.99 -3.39; Si -0.07 -2.44 -3.38; Si 1.32 0.41 -6.86; Si 2.38 -1.66 -3.33; Si 1.09 2.73 -3.33"}}], "run_times": ["rev-vdW-DF2 single points on a crystal at several volumes in VASP, 3 runs (1 to 9 atoms): 353 to 502 s each on 16 vCPUs (AMD EPYC, Intel Xeon).", "RPBE single points on a crystal at several volumes in VASP, 3 runs (1 to 9 atoms): 23 to 166 s each on 16 vCPUs (AMD EPYC, Intel Xeon).", "BEEF-vdW single points on a crystal at several volumes in VASP, 3 runs (1 to 9 atoms): 395 to 733 s each on 16 vCPUs (AMD EPYC).", "r²SCAN+rVV10 single points on a crystal at several volumes in VASP, 3 runs (1 to 9 atoms): 94 to 584 s each on 16 vCPUs (AMD EPYC).", "a search with the learned potential PET-MAD, 5 runs (58 atoms): 32 to 60 s each on 16 vCPUs (AMD EPYC, Intel Xeon).", "rev-vdW-DF2 relaxation of a slab in VASP, with the learned potential PET-MAD choosing the steps, 6 runs (58 atoms): 481 to 778 s each on 16 vCPUs (AMD EPYC, Intel Xeon).", "rev-vdW-DF2 single point on a slab in VASP, with Bader's charges by critic2, 5 runs (58 atoms): 350 to 540 s each on 16 vCPUs (AMD EPYC, Intel Xeon).", "RPBE, BEEF-vdW and r²SCAN+rVV10 single points on a slab in VASP, 5 runs (58 atoms): 1,578 to 3,523 s each on 16 vCPUs (AMD EPYC, Intel Xeon).", "rev-vdW-DF2 test for spin in VASP, 5 runs (58 atoms): 687 to 1,337 s each on 16 vCPUs (AMD EPYC, Intel Xeon)."]}